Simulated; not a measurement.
{"formula": "NdCoIn5", "space_group": "P4/mmm", "property": "magnetic moments under pressure", "method": {"name": "r²SCAN, from cells of slightly less and more volume with the shape and atoms relaxed, at 0 K", "program": "our DFT code", "known_error": "In our tests of r²SCAN on three strongly magnetic metals, the net moment's fall with pressure was within 12% of the measured one in two of them, but three times too small in YFe₂, and in 29 crystals whose d ln m/d ln V was 1 or more, another meta-GGA found no magnetic order in half, and typically differed by a factor of two in the rest; none of those tests used our PAW files with 4f in the core."}, "notes": ["The remaining notes are on the crystal's structure and ground state.", "Nd is calculated as trivalent, with its 4f electrons held in the core, so their moment and levels are left out. Its PAW file is pslibrary's, regenerated with an added f projector that was set by agreement with VASP.", "r²SCAN puts the magnetic metals Cr, Fe and Co too low in energy beside many of their compounds, so one that has been made can seem unstable, most of all where that element is among its competing phases."], "caution": "The crystal's structure or ground state is in some doubt; see the notes after the results.", "values": {"log_moment_slope_with_log_volume": null, "hydrostatic_bulk_modulus_GPa": 69.1}, "structure": {"cell": {"a": 4.584, "c": 7.558}, "sites": [["Nd", "1a", 0, 0, 0], ["Co", "1b", 0, 0, 0.5], ["In", "1c", 0.5, 0.5, 0], ["In", "4i", 0, 0.5, 0.3112]], "relaxed_in": "r²SCAN", "starting_structure": "a calculated one from the Materials Project"}, "ground_state": {"method": "r²SCAN", "program": "our DFT code", "energy_above_hull_meV_per_atom": 4, "magnetic_order_without_4f_moments": "antiferromagnetic", "kind_of_order_is_decided_in_this_method": false}, "notes_on_the_results": {"notes": ["With 2% less and more volume (steps of 0.02 in ln V), and the shape and atoms relaxed, in the same magnetic order, the pressure changes by +1.47 and −1.29 GPa, which is a bulk modulus of 69.1 GPa. Each 1% of volume changes a by 0.35% and c by 0.30%.", "The moments are lost when squeezed, so no slope is given. From the squeezed cell to the stretched one, the integral of the spin density's size is 0.000, 0.079 and 0.127 μB per atom.", "The remaining notes are on the crystal's structure and ground state.", "The magnetic order is undecided, since the lowest states are too close to rank with confidence. Only some starts reach its moments, and DFT often gives such a metal moments that the real one lacks, so this one's may not be real."]}, "run_times": {"this_property": ["Our DFT code, r²SCAN relaxation in a fixed cell, 9 runs (14 atoms, 288 k-points, spin-polarised): from 21 s (1 step) to 39 s (2 steps) on 16 vCPUs (AMD EPYC), summing to 4.5 min."]}}